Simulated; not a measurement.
{"formula": "Ti3VZn2", "space_group": "P4/mmm", "property": "relaxed structure and formation energy", "method": {"name": "r²SCAN", "program": "dft", "known_error": "On magnetic metals in our tests, it missed measured formation enthalpies by 0.08 eV per atom and volumes by 2% on average. Its competing phases and elements may have used any of our builds. Put on one zero, their energies agreed within 0.13 meV per atom in nine of ten, but about one magnetic run in fifty ended in another state."}, "notes": ["A learned potential took the relaxation's first steps, and DFT finished it. No distortion of lower symmetry was looked for, except any that an order of spins or orbitals brings, so the crystal may be unstable against one.", "The hull is built from a list of measured and predicted phases of these elements, in the same method. Most of those were relaxed by a learned potential and then loosely by DFT, which in a few left the potential's cell as it was.", "In our tests the cohesive energies of 22 transition metals missed by 0.4 eV per atom on average, and a compound carries its elements' errors in proportion.", "The states at the Fermi level are averaged over about 0.1 eV.", "A label such as Ti1 counts that element's sites, in the structure's order.", "The formation energy is relative to ω-Ti (lower in r²SCAN than its usual form), bcc V and hcp Zn.", "Our list of phases has no other structure of this formula, so none was compared.", "r²SCAN can give a metal moments that are too large, or that the real one lacks, and can choose the wrong order."], "caution": "Some of these results are doubtful; see the notes after them.", "structure": {"cell": {"a": 3.149, "c": 9.435}, "sites": [["Ti", "1a", 0, 0, 0], ["Ti", "2g", 0, 0, 0.3329], ["V", "1d", 0.5, 0.5, 0.5], ["Zn", "2h", 0.5, 0.5, 0.1688]], "relaxed_in": "r²SCAN", "before_relaxation": {"source": "a calculated one from the Alexandria database", "space_group": "P4/mmm", "cell": {"a": 3.111, "c": 9.647}, "sites": [["Ti", "1a", 0, 0, 0], ["Ti", "2g", 0, 0, 0.344], ["V", "1d", 0.5, 0.5, 0.5], ["Zn", "2h", 0.5, 0.5, 0.1711]]}}, "values": {"formation_energy_eV_per_atom": -0.178, "energy_above_hull_meV_per_atom": 3, "cohesive_energy_eV_per_atom": 3.79, "band_gap_eV": 0.0, "states_at_fermi_level_per_eV_per_atom": 0.56, "unenhanced_sommerfeld_coefficient_mJ_per_K2_per_mol_of_atoms": 1.31, "density_g_per_cm3": 5.78, "volume_Å3_per_atom": 15.59, "magnetic_order": "antiferromagnetic", "kind_of_order_is_decided_in_this_method": true, "net_moment_μB_per_formula_unit": 0.0, "dimensions_of_bonding": 3, "is_polar": false, "nearest_neighbours_Å": {"Ti–Zn": 2.71, "Ti–V": 2.73}, "neighbours": {"Ti1": "8 Zn at 2.74 Å and 6 Ti (2 at 3.14 and 4 at 3.15 Å)", "Ti2": "4 Zn at 2.71 Å, 4 V at 2.73 Å and 6 Ti (1 at 3.14 and 5 at 3.15 Å)", "V": "8 Ti at 2.73 Å, 2 Zn at 3.13 Å and 4 V at 3.15 Å", "Zn": "8 Ti (4 at 2.71 and 4 at 2.74 Å), 1 V at 3.13 Å and 5 Zn (4 at 3.15 and 1 at 3.18 Å)"}, "lowest_mixture_of_other_formulas": [{"formula": "TiZn", "space_group": "P4/mmm", "share_of_atoms": 0.5, "formation_energy_eV_per_atom": -0.263, "structure_is_by_analogy": true}, {"formula": "TiV2", "space_group": "I4/mmm", "share_of_atoms": 0.25, "formation_energy_eV_per_atom": -0.016, "structure_is_from": "Alexandria"}, {"formula": "Ti2Zn", "space_group": "I4/mmm", "share_of_atoms": 0.25, "formation_energy_eV_per_atom": -0.18, "structure_is_from": "the Materials Project"}], "energy_above_that_mixture_meV_per_atom": 3}, "notes_on_the_results": {"notes": ["In its magnetic order, a distortion strains the crystal by up to 1.7%, which is averaged out in the structure that is given."]}, "run_times": {"relaxation_and_ground_state": ["The learned potential PET-OMat, first guess at the structure, which DFT may not use (6 atoms): 7 s on 4 vCPUs (AMD EPYC).", "r²SCAN single point, 11 runs: from 7 s (6 atoms, 324 k-points, light settings) to 30 s (12 atoms, 192 k-points, spin-polarised, light settings) on 4 vCPUs (AMD EPYC), summing to 2.9 min.", "r²SCAN single point, 8 runs (spin-polarised): from 12 s (24 atoms, 96 k-points, light settings) to 59 s (24 atoms, 128 k-points, light settings) on 16 vCPUs (AMD EPYC), summing to 3.3 min.", "r²SCAN relaxation, 4 runs (spin-polarised, 6 steps): from 11 s (6 atoms, 392 k-points) to 35 s (24 atoms, 100 k-points) on 16 vCPUs (AMD EPYC), summing to 86 s.", "r²SCAN single point with band energies (24 atoms, 256 k-points, bands at 138 k-points, spin-polarised): 81 s on 16 vCPUs (AMD EPYC).", "Together these used 1.8 vCPU-hours."]}}